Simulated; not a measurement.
{"formula": "Na3Ni2ScO6", "space_group": "C2/m", "property": "Bader charges", "method": {"name": "r²SCAN+U (U = 2.4 eV on Ni), with Bader's analysis of the density", "program": "our DFT code", "known_error": "In our tests on over 100 crystals, our DFT code's and VASP's mean charges of an element differed by 0.01 e in the median, and by about 0.3 e at most, in perchlorates, where our DFT code's match a calculation with all the electrons."}, "notes": ["Sites are numbered by element in the order of the structure's list, and are given only where an element's atoms differ by 0.05 e or more.", "A Bader charge is not an oxidation state: in a salt it's usually smaller, and in an alloy it also counts how the atoms share the space.", "Our own script averages the atoms' charges, and gives any maximum of the density on a bond between two like atoms of a non-metal or metalloid to those atoms.", "The remaining notes are on the crystal's structure and ground state.", "In our tests on oxides, the gap in r²SCAN with a U missed measured ones by 0.5 eV on average, and was about as often too wide as too narrow.", "r²SCAN+U can choose the wrong magnetic order, or give one to a crystal that really has none."], "values": {"mean_charges_e": {"Na": 0.86, "Ni": 1.41, "Sc": 2.06, "O": -1.24}, "charges_of_unlike_sites_e": {"O1": -1.21, "O2": -1.26}, "mean_basin_volumes_Å3": {"Na": 7.6, "Ni": 8.0, "Sc": 8.2, "O": 13.1}}, "structure": {"cell": {"a": 5.361, "b": 8.772, "c": 5.674, "beta": 109.94}, "sites": [["Na", "2a", 0, 0, 0], ["Na", "4g", 0, 0.3307, 0], ["Ni", "4h", 0, 0.1664, 0.5], ["Sc", "2d", 0, 0.5, 0.5], ["O", "4i", 0.2115, 0, 0.6947], ["O", "8j", 0.2223, 0.3225, 0.7056]], "relaxed_in": "r²SCAN+U (U = 2.4 eV on Ni)", "starting_structure": "a calculated one from the Alexandria database"}, "ground_state": {"method": "r²SCAN+U", "program": "our DFT code", "energy_above_hull_meV_per_atom": 39, "magnetic_order": "antiferromagnetic"}, "run_times": {"this_property": ["Our DFT code, r²SCAN+U single point with Bader charges (24 atoms, 168 k-points, spin-polarised): 41 s on 16 vCPUs (Intel Xeon)."]}}